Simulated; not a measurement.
{"film": "amorphous In–Ga–Zn oxide (In:Ga:Zn = 2:1:3)", "defect": "an oxygen vacancy", "method": "Plane-wave PAW DFT in VASP 6.6.1, with the potentials In_d, Ga_d_GW, Zn, O and H, at 450 eV, in a periodic amorphous cell of about 72 metal atoms, made self-consistent at the one k-point (¼, ¼, ¼). Each run begins with a rough one in PBEsol, which in a charged cell gives a BRMIX warning, as it starts from neutral atoms. Every run is a single point at a structure that r²SCAN relaxed in our DFT code, in a cell that a learned potential had quenched. A defect's structure is a minimum from a search about one site. It needn't be the lowest there, nor its charge the stable one. The cell has one defect for about 100 O, and a uniform background cancels any charge. Its O are matched to the perfect film's by the least movement, which also names any vacant site, and a distance from the defect is from the nearest of that site and its H. r²SCAN and LAK are meta-GGAs, and HSE06 is a screened hybrid. A hyperfine coupling, as ESR or ENDOR sees it, is between the cell's one unpaired electron and a nucleus, with the atoms at rest, scalar relativity and no spin–orbit coupling. It has an isotropic (Fermi contact) part and a dipolar one, and its principal values include both. The core's polarisation is included for O, and left out for the metals. The nuclear g-factors are 5.586 for ¹H, −0.758 for ¹⁷O, 1.231 for ¹¹⁵In, 1.344 for ⁶⁹Ga and 0.350 for ⁶⁷Zn, from PySCF's table. An atom's spin is that within its own sphere, so the atoms' spins add up to less than one, and H's small sphere holds only about 37% of a neutral H atom's. The spread is the share of the atoms over which the spin lies, by the participation ratio of their spins' sizes. The pattern's standard deviation is that in field of all the ESR lines together, resolved splittings included, from the couplings of all the cell's In, Ga and H, taken as those isotopes, over all directions, at a g of 2 and in a much greater field. It isn't one line's width, and where one nucleus gives most of it, ESR may see separate lines. In, Ga and Zn count as bonded to O within 2.65, 2.35 and 2.5 Å, and to H within 2.45, 2.2 and 2.25, and H to O within 1.3.", "film's_making": "The film is modelled by 7 cubic, periodic and stoichiometric cells of 162 atoms, with no surface and no hydrogen of their own. A learned potential cooled each from a melt, at 10 K/ps from 1,900 to 700 K, at no pressure. 3 more of this film's cells were dropped for beginning to crystallise. r²SCAN relaxed the cells to zero pressure, though a cube keeps a shear stress of about 1 GPa, and aged them: it put a vacancy (neutral, and +2) or a proton at each O, or a hydride beside each metal atom, relaxed, undid that and relaxed again, and kept any form that was over 0.04 eV lower with no O–O or metal–metal bond. A wider search can still find lower ones. A sputtered or ALD film isn't made so, and its structure may differ.", "known_errors": "Such a form is almost never the stable one, and many sites have none. Of about 2,100, 99% lay over the mean of the two neighbouring charges in HSE06, and a neutral H atom by 1.7 to 3.2 eV. In eight small radicals in r²SCAN, each element's largest principal values were on average within 3% of those of PySCF with all electrons. In another, whose spin lies in a p orbital of O, r²SCAN's isotropic part there was 50% too large, and HSE06's 4%. At a Zn with spin in its d shell, the core's term that is left out can exceed the isotropic coupling. In six defects' cells in r²SCAN, four k-points moved the largest isotropic coupling by at most 3%, though in three the gap closed, so a larger cell, which wasn't tried, might not hold the electron so. LAK's and HSE06's values are at r²SCAN's structure, and would differ at their own. No second code has repeated a film.", "lab_check": "Against the largest principal values at ten nuclei, of interstitial Zn in ZnSe, H in CaF₂, muonium in MgO and the radicals ZnH, GaO and InO, HSE06's median miss was 5%, with eight within 30%, which passes our bars of 15% and three quarters. r²SCAN's was 5%, and LAK's 6%. But the only Ga and In among them, in GaO and InO, were 46 and 68% too small in HSE06, 30 and 44% in r²SCAN, and 10 and 12% in LAK. We found no measured coupling of a vacancy, or in a film.", "series": "Hyperfine couplings: oxygen vacancies in amorphous In–Ga–Zn oxide (In:Ga:Zn = 2:1:3)", "cell": {"name": "cell 2, site 126", "atoms_with_no_defect": "In24 Ga12 Zn36 O90", "side_Å": 12.63, "film's_density_g/cm³": 6.06}, "charge": "+1", "metals_about_the_vacant_site_in_the_perfect_film": "In2Zn2", "atoms_within_4_Å_of_the_defect_or_described_below,_by_their_numbers_in_this_cell,_xyz_in_Å": "the vacant site: 0.00 0.00 0.00; In 8: 1.11 -1.12 -0.79; Zn 65: -0.92 -0.79 1.37; O 151: -1.90 0.86 1.07; Zn 36: 1.54 0.98 1.61; In 19: -0.94 2.23 -0.37; O 100: 2.50 0.45 0.04; O 81: 0.62 -0.50 2.56; O 114: 0.58 1.98 -1.78; O 143: 0.17 2.42 1.64; O 77: -0.23 -0.56 -2.94; O 85: 2.53 -2.17 0.68; O 101: -1.98 1.76 -2.13; O 119: -1.74 -2.48 1.55; O 153: 0.65 -3.21 -1.13; O 105: 2.51 -0.98 -2.30; Zn 52: -1.46 2.07 2.68; Zn 55: 1.74 -2.20 2.45; In 12: -1.81 -1.85 -2.75; Zn 57: -0.72 -3.70 0.31; O 147: -2.43 -2.76 -0.98; Ga 26: 3.57 0.54 -1.67; In 10: 0.14 -0.27 4.58; In 17: 0.07 -4.95 -2.28", "about_this_form": ["In r²SCAN this form's highest filled level lies over the conduction edge or within 0.6 eV of it, so in a larger cell the band may take its electrons."], "electrons": "one more than O²⁻, OH⁻, H⁻ and H₂ need", "spin's_spread": {"r²SCAN": 0.052, "LAK": 0.048, "HSE06": 0.042}, "atom_with_the_most_spin_in_its_sphere": {"r²SCAN": "In 8", "LAK": "In 8", "HSE06": "In 8"}, "nuclei,_which_are_any_H_and_the_atoms_with_the_most_spin_or_contact_density": [{"nucleus": "¹¹⁵In of atom 8", "neighbours": "O at 2.07, 2.16, 2.26, 2.29 and 2.60 Å; nearest metal Zn at 2.97 Å", "from_the_defect_Å": 1.76, "in_the_perfect_film": "O at 2.01, 2.03, 2.08, 2.29 and 2.32 Å; nearest metal Zn at 3.03 Å", "moved_from_there_Å": 0.37, "spin_in_s,_p_and_d": {"r²SCAN": "0.105 0.075 0.006", "LAK": "0.117 0.085 0.003", "HSE06": "0.127 0.078 0.007"}, "isotropic_coupling_MHz": {"r²SCAN": 3213, "LAK": 3304, "HSE06": 3551}, "principal_values_MHz": {"r²SCAN": [3134, 3136, 3370], "LAK": [3216, 3220, 3477], "HSE06": [3462, 3467, 3723]}}, {"nucleus": "¹⁷O of atom 100", "neighbours_(and_how_many_O_each_metal_has)": "Zn at 1.92 Å (4 O), Ga at 2.02 Å (5 O), In at 2.26 Å (5 O), In at 2.37 Å (5 O)", "from_the_defect_Å": 2.54, "in_the_perfect_film": "Zn at 1.90 Å (4 O), Zn at 1.99 Å (5 O), In at 2.18 Å (5 O), Ga at 2.19 Å (5 O)", "moved_from_there_Å": 0.58, "spin_in_s,_p_and_d": {"r²SCAN": "0.005 0.061 0.000", "LAK": "0.005 0.062 0.000", "HSE06": "0.005 0.062 0.000"}, "isotropic_coupling_MHz": {"r²SCAN": -39.8, "LAK": -42.5, "HSE06": -41.7}, "principal_values_MHz": {"r²SCAN": [-27.9, -28.0, -63.4], "LAK": [-31.1, -31.3, -65.2], "HSE06": [-29.3, -29.4, -66.2]}}, {"nucleus": "⁶⁷Zn of atom 65", "neighbours": "O at 1.89, 1.94 and 1.96 Å; nearest metal In at 2.97 Å", "from_the_defect_Å": 1.82, "in_the_perfect_film": "O at 1.90, 1.96, 1.99 and 2.02 Å; nearest metal Zn at 2.83 Å", "moved_from_there_Å": 0.17, "spin_in_s,_p_and_d": {"r²SCAN": "0.016 0.031 0.017", "LAK": "0.015 0.033 0.018", "HSE06": "0.018 0.033 0.015"}, "isotropic_coupling_MHz": {"r²SCAN": 70.3, "LAK": 64.1, "HSE06": 75.1}, "principal_values_MHz": {"r²SCAN": [61.6, 63.6, 85.9], "LAK": [54.4, 56.4, 81.4], "HSE06": [66.5, 68.0, 90.7]}}, {"nucleus": "¹⁷O of atom 153", "neighbours_(and_how_many_O_each_metal_has)": "Zn at 2.05 Å (5 O), Zn at 2.08 Å (4 O), In at 2.16 Å (5 O), In at 2.16 Å (5 O)", "from_the_defect_Å": 3.47, "in_the_perfect_film": "Zn at 2.04 Å (4 O), In at 2.08 Å (5 O), Zn at 2.09 Å (4 O), In at 2.15 Å (5 O)", "moved_from_there_Å": 0.14, "spin_in_s,_p_and_d": {"r²SCAN": "0.005 0.051 0.000", "LAK": "0.005 0.052 0.000", "HSE06": "0.005 0.051 0.000"}, "isotropic_coupling_MHz": {"r²SCAN": -41.4, "LAK": -43.3, "HSE06": -44.6}, "principal_values_MHz": {"r²SCAN": [-31.7, -31.9, -60.7], "LAK": [-34.0, -34.2, -61.8], "HSE06": [-34.4, -34.6, -64.7]}}, {"nucleus": "¹¹⁵In of atom 10", "neighbours": "O at 2.08, 2.09, 2.15, 2.20 and 2.32 Å; nearest metal Zn at 2.99 Å", "from_the_defect_Å": 4.6, "in_the_perfect_film": "O at 2.05, 2.07, 2.14, 2.19 and 2.35 Å; nearest metal Zn at 2.99 Å", "moved_from_there_Å": 0.06, "spin_in_s,_p_and_d": {"r²SCAN": "0.005 0.002 0.001", "LAK": "0.005 0.002 0.001", "HSE06": "0.005 0.002 0.001"}, "isotropic_coupling_MHz": {"r²SCAN": 152, "LAK": 130, "HSE06": 133}, "principal_values_MHz": {"r²SCAN": [150, 150, 157], "LAK": [127, 128, 135], "HSE06": [130, 131, 138]}}, {"nucleus": "¹¹⁵In of atom 17", "neighbours": "O at 2.08, 2.10, 2.14, 2.16 and 2.16 Å; nearest metal Zn at 2.93 Å", "from_the_defect_Å": 5.45, "in_the_perfect_film": "O at 2.09, 2.09, 2.11, 2.15 and 2.18 Å; nearest metal Zn at 2.90 Å", "moved_from_there_Å": 0.1, "spin_in_s,_p_and_d": {"r²SCAN": "0.002 0.002 0.001", "LAK": "0.002 0.002 0.001", "HSE06": "0.002 0.002 0.001"}, "isotropic_coupling_MHz": {"r²SCAN": 58.0, "LAK": 51.4, "HSE06": 54.5}, "principal_values_MHz": {"r²SCAN": [54.9, 55.5, 63.5], "LAK": [48.3, 48.7, 57.1], "HSE06": [51.2, 51.7, 60.6]}}], "ESR_pattern's_standard_deviation_mT": {"whole": {"r²SCAN": 330.6, "LAK": 339.7, "HSE06": 365.0}, "without_the_nucleus_that_adds_most": {"r²SCAN": 20.8, "LAK": 16.8, "HSE06": 17.8}}, "run_times": ["r²SCAN single point with spin, and hyperfine couplings, in VASP (161 atoms): 1,471 s on 16 vCPUs (Intel Xeon).", "LAK single point with spin, and hyperfine couplings, in VASP (161 atoms): 1,533 s on 16 vCPUs (AMD EPYC).", "HSE06 single point with spin, and hyperfine couplings, in VASP (161 atoms): 4,577 s on 32 vCPUs (AMD EPYC)."]}